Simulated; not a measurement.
{"formula": "LiInGa2F8", "space_group": "P-3", "property": "spin–orbit splittings at the band edges", "method": {"name": "r²SCAN with spin–orbit coupling", "program": "dft", "known_error": "In our tests on 11 semiconductors with no atom heavier than tellurium, r²SCAN's split-off energies were typically 5% under the measured ones (in Carrier and Wei, arXiv:cond-mat/0403409), while its gaps are usually too narrow, and its spin splittings have had only one test against measurement (Sakano et al., arXiv:1205.3005)."}, "notes": ["The bands, and so the gap, were made self-consistent with spin–orbit coupling, with no atom moved.", "The crystal has an inversion, which with time reversal keeps every level twofold, so no band's spins are split.", "Coordinates of k are in the reciprocal axes of the conventional cell.", "The remaining notes are on the crystal's structure and ground state.", "The gap of a halide in r²SCAN is typically 25 to 35% too narrow, by our tests."], "values": {"r²SCAN_gap_without_the_coupling_eV": 3.97, "r²SCAN_gap_with_the_coupling_eV": 3.96, "valence_top_at": "near k = (0.67, −0.33, 0.27)", "conduction_bottom_at": "A", "valence_spin_splitting_meV": 0, "valence_spin_splitting_coefficient_α_eV_Å": 0, "conduction_spin_splitting_meV": 0, "conduction_spin_splitting_coefficient_α_eV_Å": 0}, "structure": {"cell": {"a": 5.188, "c": 7.573}, "sites": [["Li", "1a", 0, 0, 0], ["In", "1b", 0, 0, 0.5], ["Ga", "2d", "1/3", "2/3", 0.2125], ["F", "2d", "1/3", "2/3", 0.4494], ["F", "6g", 0.0207, 0.3201, 0.1527]], "relaxed_in": "r²SCAN", "starting_structure": "a calculated one from the Alexandria database"}, "ground_state": {"method": "r²SCAN", "program": "dft", "energy_above_hull_meV_per_atom": 122, "magnetic_order": "none"}, "notes_on_the_results": {"notes": ["Without the coupling, neither edge is a threefold level that lies clear of the other bands, so no split-off energy is given."]}, "run_times": {"this_property": ["r²SCAN+SOC single point with band energies (12 atoms, 48 k-points, with a search for the band edges over many further k-points): 10 s on 16 vCPUs (Intel Xeon)."]}}